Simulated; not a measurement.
{"formula": "Ag7MgF12", "space_group": "R-3", "property": "orbital make-up of the electronic states", "method": {"name": "r²SCAN, with Löwdin's projections of the states", "program": "our DFT code", "known_error": "In our tests on 61 crystals, our DFT code and VASP agreed within 0.05 eV on a centre and 1 point on a share nine times in ten, but another choice of orbitals often changes a share by 10 to 60% of itself, and typically moves a centre by 0.1 eV, or by 0.3 for an early metal's d and 0.7 for a metal's p."}, "notes": ["Our DFT code projects the states on free atoms' orbitals, made orthogonal by Löwdin's method, and our own script averages over energy, so counts and shares are approximate.", "A shell's centre is the mean energy of the middle 80% of its filled states, over all its element's atoms, and its marks are the means around their 10% and 90% points. Its count includes its share of the bonds, so a formally empty shell has one too.", "What a shell has below the lowest energy that is counted, as in the 2s bands of N, O and F, is left out, so its count can be short.", "Energies are from the Fermi level, and states are counted down to −12 eV. A shell may have gaps between its marks, so its centre is a mean and needn't be a level. Weight in a distant band can pull a mark far out, and the centre too.", "Densities of states are of both spins, and are converged to about 5%, except beside narrow peaks and in dips. Those at the Fermi level are averaged over about 0.1 eV, so beside a steep edge they take in its tail.", "The rest of the states lies in shells that aren't named, such as most elements' outer s, or in no orbital, as between the atoms. Most metals' empty p shells aren't projected on, so their neighbours' counts and shares take in part of that weight.", "The remaining notes are on the crystal's structure and ground state.", "Without a U, r²SCAN can turn an insulating oxide or halide with moments into a metal.", "r²SCAN can give a metal moments that are too large, or that the real one lacks, and can choose the wrong order."], "caution": "The crystal's structure or ground state is in some doubt; see the notes after the results.", "values": {"filled_shells": {"Ag 4d": {"electrons_per_atom": 9.6, "centre_eV": -2.18, "lower_mark_eV": -4.7, "upper_mark_eV": -1.0}, "F 2p": {"electrons_per_atom": 5.7, "centre_eV": -4.06, "lower_mark_eV": -5.6, "upper_mark_eV": -1.7}}, "states_at_the_fermi_level_per_eV_per_atom": 0.29, "mean_states_per_eV_per_atom_in_ranges_from_the_fermi_level": {"−1.5 to 0 eV": 0.65, "−0.3 to 0 eV": 0.4, "0 to 0.3 eV": 0.19, "0 to 1.5 eV": 0.1}, "shares_at_the_fermi_level_percent": {"Ag 4d": 66, "F 2p": 31, "the rest": 4}, "states_at_the_fermi_level_per_eV_per_atom_of_its_element": {"Ag 4d": 0.55, "F 2p": 0.15}}, "structure": {"cell": {"a": 15.442, "c": 5.908}, "sites": [["Ag", "3a", 0, 0, 0], ["Ag", "18f", 0.0766, 0.2457, 0.5075], ["Mg", "3b", 0, 0, 0.5], ["F", "18f", 0.0466, 0.6032, 0.0177], ["F", "18f", 0.0463, 0.9265, 0.6949]], "relaxed_in": "r²SCAN", "starting_structure": "a calculated one from the Alexandria database"}, "ground_state": {"method": "r²SCAN", "program": "our DFT code", "energy_above_hull_meV_per_atom": 103, "magnetic_order": "ferromagnetic", "kind_of_order_is_decided_in_this_method": false}, "notes_on_the_results": {"notes": ["Within 1.5 eV of the Fermi level the density of states, per eV and atom and averaged over about 0.1 eV, is highest (1.77) at the lower end of that range. Within 1.5 eV of the Fermi level it is lowest (0.000) at +1.40 eV.", "The remaining notes are on the crystal's structure and ground state.", "The magnetic order is undecided, since the lowest states are too close to rank with confidence.", "The ground state's Fermi level lies about 0.6 eV below a gap of about 1.5 eV, with 3 holes between them for every 20 atoms."]}, "run_times": {"this_property": ["Our DFT code, r²SCAN single point with density of states (20 atoms, 7×7×7 k-mesh, 12×12×12 k-mesh for the density of states, spin-polarised): 3.5 min on 16 vCPUs (AMD EPYC)."]}}